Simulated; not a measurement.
{"formula": "ZrZnGa", "space_group": "Pnma", "property": "optical response and colour of a metal", "method": {"name": "r²SCAN", "program": "dft", "known_error": "In our tests on 21 metals, its reflectance near 633 nm missed the measured one by 4 percentage points in the median, but by 19 to 28 in copper, TiN and AuAl₂, and in an earlier test by 38 in VN."}, "notes": ["The spectrum is that of independent particles, without local fields or spin–orbit coupling. The free electrons' damping isn't calculated, but taken as 0.1 eV. The transitions between bands are smeared by 0.1 eV, and their lifetimes, which would smooth peaks and dips, are left out.", "A reflectance is a flat surface's at normal incidence, and the colour is that of its mirror reflection in daylight. They and ε are means over polarisations. The film is free-standing and has that mean ε, and the sunlight is AM1.5G. The sphere is far smaller than the wavelength, and a value for a range is a mean over photon energy.", "The lowest plasmon is taken as the first energy at which ε₁ rises through zero with an ε₂ under 2, or under 5 if that zero is sharp. The strongest peak of energy loss can lie far higher. Over 8 eV ε₁ often grazes zero, so the plasmon can be many eV wide, and another zero could have counted. Its energy hasn't been tested against measurement."], "structure": {"cell": {"a": 6.562, "b": 4.195, "c": 7.421}, "sites": [["Zr", "4c", 0.0021, 0.25, 0.2187], ["Zn", "4c", 0.2104, 0.25, 0.5835], ["Ga", "4c", 0.2739, 0.25, 0.9126]], "relaxed_in": "r²SCAN", "starting_structure": "a guess, made by putting other elements into another crystal's structure, and relaxing or resizing it with learned potentials"}, "values": {"unscreened_plasma_energy_of_free_electrons_eV": 3.52, "least_unscreened_plasma_energy_over_polarisations_eV": 2.65, "polarisation_of_plasmon_and_onset": "along a", "lowest_plasmon_eV": 15.81, "interband_onset_eV": null, "reflectance_percent": {"450 nm": 46, "550 nm": 48, "633 nm": 49, "650 nm": 49}, "permittivity_at_633_nm": {"ε1": 7.3, "ε2": 19}, "interband_ε2": {"0.5 eV": 33, "0.75 eV": 26, "1 eV": 25, "1.25 eV": 22, "1.5 eV": 19, "2 eV": 18, "3 eV": 16, "5 eV": 13}, "colour_CIELAB": {"L*": 75, "a*": 0, "b*": 2, "C*": 2}, "sunlight_absorbed_by_an_opaque_piece_percent": 49, "daylight_through_a_10_nm_film_percent": 25, "width_of_hyperbolic_range_eV": 0.0, "absorption_of_a_small_sphere_in_water_um2_per_um3": {"400 to 700 nm": 12, "700 to 1350 nm": 5.4}, "mean_interband_ε2_from_800_to_2500_nm": 24}, "ground_state": {"method": "r²SCAN", "program": "dft", "energy_above_hull_meV_per_atom": 0, "magnetic_order": "none"}, "notes_on_the_results": {"notes": ["The free electrons' plasma energy is 3.52 eV (4.6 along a, 2.6 along b and 3.0 along c). The plasmon is given for light polarised along a, where the crystal conducts best. That polarisation's ε₁ first rises through zero at 1.00 eV, but with an ε₂ of 24 that is too damped to count as a plasmon. The lowest zero that is sharp, or has little loss, is the plasmon at 15.81 eV.", "For light polarised along a, the ε₂ of the transitions between bands is already over 1 at 0.3 eV, the lowest energy that is looked at, so no onset is given. A clear window, in which it stays under 1 just above the plasmon, is looked for only where the plasmon lies under 5 eV.", "At 633 nm, depending on the polarisation, it reflects 52% along a, 46% along b and 48% along c, a contrast of 6 points.", "The absorption of a small sphere of it in water has no strong, clear peak between 0.5 and 5 eV, but rises to 40 μm² per μm³ by 5 eV. The sphere's plasmon needs ε₁ near −3.5 and a small ε₂.", "From 0.47 eV to 0.99 eV, ε₁ is negative for one polarisation and positive for another, and that is the widest of several such stretches. But to count as hyperbolic it has to be larger in size than ε₂ in both, and no such range is 0.05 eV wide. Within that stretch it comes nearest at 0.73 eV, where ε is −19 + 24i along a, 2.4 + 31i along b and 12 + 34i along c."]}, "run_times": {"this_property": ["r²SCAN single point with independent-particle optics (12 atoms, 320 k-points, 160-point k-mesh for the optics, 157 bands, k·p interpolation between the k-points): 72 s on 4 vCPUs (AMD EPYC)."]}}